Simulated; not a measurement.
{"material": "amorphous SiO₂/largely crystalline HfO₂ with an oxide layer of 75% Nb and 25% Sn", "family": "dipole layers between amorphous silica and largely crystalline hafnia", "design": {"dopant": "Nb", "codopant": "Sn", "share": 25}, "added_cations_1e14_per_cm2": {"Nb": 5.44, "Sn": 1.81}, "method": "Learned potentials made this structure. NEP89 quenched the two films, and PET-MAD relaxed them, and then, with every mass set to 25 u, melted the middle of the stack at 5000 K, held it at 3200 K for 4.5 ps, cooled it to 1400 K in 9 ps and then to 100 K, and relaxed it. r²SCAN at 500 eV (PAW, Γ point, dipole correction) then relaxed it for up to 12 steps, towards 0.12 eV/Å. Atoms tagged 0 stayed where the potentials put them, and those tagged 2 moved as one body. The undoped stacks' and crystalline oxides' values were calculated beforehand in the DFT code, with the same PAW files. A threshold shift is the vacuum step of a blank, which is the same stack with a layer of HfO₂, less this stack's.", "check_against_measurements": "This method missed its check: for six elements, differences between mean shifts were 0.32 V off, where 0.25 was allowed and predicting no change gives 0.44. That supports a large change's direction, and not its size. The other quantities are unchecked. No measured shift was compared for Nb. No measured shift was compared for Sn.", "limits": "There is no silicon channel, gate metal or fixed charge, and the layer was put at the interface by hand. The potentials have no explicit long-range electrostatics. PET-MAD's energies favour large dipoles more than r²SCAN's do, so it probably exaggerates differences between layers. The slab's free faces can set its gap. The melt's height is fixed by an assumed volume for each oxide, which the added thickness mostly repeats.", "note": "This is one small glass. Its step scatters from glass to glass by 0.6 to 1.2 V, depending on the layer, so only the mean of many is a prediction. A state's shares are as the DFT code divides it among the atoms, and another division would give other shares.", "zero_of_the_shifts": "The blank only adds HfO₂ to HfO₂, which should shift nothing, yet its vacuum step lies 0.26 ± 0.05 V from that of the stack with no layer, for an unknown cause. So the zero of these shifts is unsure by about that much, and those from the blank were mostly more negative than the measured ones. This layer's mean shift is negative from the blank and positive from the stack with no layer, so the calculation doesn't show which way it moves a threshold.", "threshold_shift_of_all_cells_V": {"mean": -0.261, "standard_error": 0.077, "cells": 123, "mean_from_the_stack_with_no_layer": 0.012}, "r2SCAN": {"vacuum_step_hafnia_less_silica_eV": -1.724, "slab_gap_eV": 3.25, "highest_filled_state_shares": {"Si": 0.01, "O": 0.95, "Hf": 0.04, "Nb": 0.0, "Sn": 0.0}, "lowest_empty_state_shares": {"Si": 0.01, "O": 0.32, "Hf": 0.03, "Nb": 0.64, "Sn": 0.0}, "threshold_shift_V": -0.109, "largest_force_left_eV_per_angstrom": 0.092, "dopants": {"Nb": {"effective_coordination_number": 4.47, "oxygen_bond_angstrom": 1.911, "share_of_its_oxygens_on_Si": 0.4, "share_of_its_oxygens_on_Hf": 0.36}, "Sn": {"effective_coordination_number": 4.1, "oxygen_bond_angstrom": 1.984, "share_of_its_oxygens_on_Si": 0.33, "share_of_its_oxygens_on_Hf": 0.44}}, "Si_O_Si_bridges": 41, "oxygens_on_one_Si": 15, "O_O_bonds": 0}, "structure_from_the_learned_potentials": {"cell_angstrom": [10.5, 10.5, 30.0], "elements": "Si O O O O Si O Si O O O O O O O O Si O O O O Si Si O Si Si Si Si O O O O O O O O O Si O O O Si Si O O O Si O Si Si Si Si O O Si O O O O O O O Si Si O O Si Si O Si O O Hf O O O Hf O O Hf O Hf Hf Hf O O O Hf Hf Hf O O O O O O O O O O O Hf O Hf Hf O O O Hf Hf O Hf O Hf O O O O O Hf Hf O O O O O Hf O O O O Hf Hf O Hf O O O O O O O Hf Hf O O O O O O Nb O O Nb O O O O Nb O Nb O Sn O O O Nb Nb O O Sn", "tags": "111110011001101000000000011101110111111111001001100110110110101100000001212111111121211212121212122122221121111111212222212221112212211122221222111111111111111111111111111", "positions_angstrom": [[1.699, 9.295, 11.164], [6.03, 4.246, 11.57], [8.48, 9.668, 12.82], [2.275, 8.149, 10.179], [4.242, 0.26, 10.502], [8.188, 0.898, 6.933], [1.486, 5.811, 5.285], [3.641, 0.571, 11.977], [0.078, 5.649, 13.448], [5.612, 6.841, 7.281], [10.018, 4.666, 8.544], [8.196, 3.141, 10.066], [9.814, 5.05, 16.078], [2.063, 1.444, 7.904], [8.881, 9.153, 10.286], [3.98, 1.221, 5.956], [5.26, 0.381, 6.527], [0.76, 6.857, 7.6], [5.217, 0.581, 8.127], [10.128, 4.132, 6.037], [8.543, 2.496, 7.26], [6.962, 6.324, 8.08], [1.515, 7.2, 6.194], [6.756, 0.891, 6.121], [4.861, 9.972, 9.235], [2.498, 6.654, 10.76], [9.573, 2.375, 10.574], [8.97, 0.657, 13.252], [9.312, 0.175, 5.959], [3.954, 5.984, 10.859], [8.528, 4.82, 11.777], [2.413, 4.445, 12.328], [3.102, 7.544, 6.407], [0.326, 8.986, 11.909], [4.676, 0.733, 13.214], [2.706, 9.795, 12.322], [6.255, 9.372, 9.836], [0.788, 1.674, 14.703], [1.547, 0.055, 10.166], [10.18, 1.549, 9.307], [6.878, 5.479, 9.507], [1.1, 7.698, 17.045], [1.259, 4.335, 5.998], [4.125, 8.691, 8.542], [1.518, 5.701, 9.893], [7.865, 5.227, 7.214], [2.407, 1.551, 6.274], [8.898, 7.236, 12.102], [9.065, 5.843, 12.872], [0.943, 5.465, 8.421], [9.067, 4.085, 7.293], [7.717, 9.162, 9.197], [4.311, 3.326, 16.781], [0.387, 9.993, 7.824], [9.26, 8.743, 11.773], [0.874, 2.835, 13.587], [1.448, 0.438, 5.578], [9.129, 1.499, 11.87], [2.29, 1.327, 15.234], [7.754, 7.709, 8.512], [0.404, 3.211, 11.061], [8.077, 10.421, 8.279], [7.38, 4.443, 10.679], [1.574, 3.059, 12.158], [0.643, 8.482, 5.641], [5.111, 9.277, 6.202], [0.287, 9.986, 6.2], [4.492, 8.036, 7.085], [2.027, 2.975, 5.54], [0.948, 0.635, 8.825], [1.867, 4.512, 7.501], [2.717, 1.93, 11.885], [8.416, 9.718, 23.177], [6.072, 1.298, 18.747], [4.536, 9.711, 24.663], [8.148, 5.831, 14.208], [9.804, 0.838, 20.549], [3.146, 7.882, 19.33], [4.896, 9.34, 15.503], [2.071, 6.115, 19.655], [5.935, 9.804, 20.592], [4.769, 8.061, 20.516], [0.582, 0.956, 24.274], [2.071, 9.743, 19.387], [7.301, 0.969, 22.894], [8.536, 6.129, 20.943], [4.179, 6.303, 16.714], [5.833, 0.964, 24.288], [7.467, 5.991, 19.049], [3.174, 6.202, 23.183], [1.686, 6.208, 17.6], [1.727, 9.704, 24.701], [7.335, 10.029, 17.042], [4.536, 6.206, 24.665], [3.48, 6.12, 21.103], [1.728, 6.201, 24.702], [3.429, 0.892, 19.011], [6.981, 6.218, 24.715], [1.731, 2.703, 24.701], [0.526, 6.401, 20.817], [4.586, 4.461, 22.7], [0.584, 7.954, 24.278], [4.582, 0.959, 22.702], [0.583, 4.454, 24.277], [2.28, 2.639, 19.173], [10.436, 0.496, 13.989], [4.539, 2.713, 24.656], [5.882, 6.269, 20.306], [6.725, 10.174, 15.268], [9.825, 8.032, 20.476], [8.725, 0.665, 18.98], [4.848, 1.063, 20.577], [10.351, 2.208, 15.919], [9.868, 4.523, 20.657], [9.829, 0.968, 22.69], [5.858, 2.744, 20.936], [9.833, 7.963, 22.694], [4.586, 7.954, 22.705], [9.786, 9.718, 24.648], [5.832, 4.464, 24.29], [8.419, 6.217, 23.183], [0.627, 8.142, 18.734], [7.304, 7.966, 22.897], [6.982, 2.715, 24.71], [6.978, 9.715, 24.707], [8.246, 7.93, 19.109], [4.881, 4.401, 20.547], [5.5, 8.46, 18.519], [2.055, 0.954, 22.886], [9.787, 6.212, 24.656], [9.054, 2.714, 21.017], [8.417, 2.718, 23.179], [3.172, 9.705, 23.184], [8.601, 9.667, 21.055], [7.314, 9.793, 18.982], [0.623, 9.625, 20.761], [9.83, 4.466, 22.694], [2.059, 7.953, 22.893], [7.304, 4.471, 22.899], [2.055, 4.454, 22.888], [0.923, 1.197, 19.35], [9.789, 2.714, 24.65], [5.835, 7.961, 24.292], [3.172, 2.706, 23.179], [1.986, 7.012, 12.278], [1.387, 3.57, 17.541], [7.625, 8.336, 15.037], [4.5, 3.484, 13.762], [10.048, 7.742, 16.476], [3.392, 9.738, 21.016], [4.393, 4.822, 12.444], [2.292, 8.935, 17.18], [3.352, 2.715, 20.957], [8.48, 6.916, 15.741], [7.359, 6.301, 17.062], [4.015, 6.132, 13.643], [6.169, 4.22, 18.715], [9.126, 4.686, 18.752], [1.872, 6.135, 13.922], [1.186, 4.093, 20.105], [3.088, 4.8, 16.833], [1.675, 7.316, 15.32], [4.248, 8.287, 16.976], [3.435, 4.56, 18.969], [7.962, 2.959, 17.044], [7.83, 1.076, 14.286], [9.884, 3.632, 17.064], [6.213, 2.659, 17.521], [2.313, 4.65, 15.183], [5.698, 1.487, 15.927], [4.128, 1.873, 14.783]]}, "structure_after_r2SCAN": {"cell_angstrom": [10.5, 10.5, 30.0], "elements": "Si O O O O Si O Si O O O O O O O O Si O O O O Si Si O Si Si Si Si O O O O O O O O O Si O O O Si Si O O O Si O Si Si Si Si O O Si O O O O O O O Si Si O O Si Si O Si O O Hf O O O Hf O O Hf O Hf Hf Hf O O O Hf Hf Hf O O O O O O O O O O O Hf O Hf Hf O O O Hf Hf O Hf O Hf O O O O O Hf Hf O O O O O Hf O O O O Hf Hf O Hf O O O O O O O Hf Hf O O O O O O Nb O O Nb O O O O Nb O Nb O Sn O O O Nb Nb O O Sn", "tags": "111110011001101000000000011101110111111111001001100110110110101100000001212111111121211212121212122122221121111111212222212221112212211122221222111111111111111111111111111", "positions_angstrom": [[1.731, 9.311, 11.154], [6.04, 4.286, 11.612], [8.438, 9.639, 12.772], [2.297, 8.116, 10.229], [4.297, 0.262, 10.534], [8.188, 0.898, 6.933], [1.486, 5.811, 5.285], [3.669, 0.559, 12.001], [0.038, 5.542, 13.548], [5.612, 6.841, 7.281], [10.018, 4.666, 8.544], [8.187, 3.123, 10.101], [9.568, 4.942, 16.116], [2.063, 1.444, 7.904], [8.896, 9.101, 10.27], [3.98, 1.221, 5.956], [5.26, 0.381, 6.527], [0.76, 6.857, 7.6], [5.217, 0.581, 8.127], [10.128, 4.132, 6.037], [8.543, 2.496, 7.26], [6.962, 6.324, 8.08], [1.515, 7.2, 6.194], [6.756, 0.891, 6.121], [4.861, 9.972, 9.235], [2.446, 6.621, 10.816], [9.558, 2.352, 10.625], [8.884, 0.608, 13.286], [9.312, 0.175, 5.959], [3.916, 5.974, 10.948], [8.555, 4.854, 11.738], [2.419, 4.396, 12.373], [3.102, 7.544, 6.407], [0.343, 9.097, 11.895], [4.644, 0.736, 13.29], [2.746, 9.772, 12.32], [6.26, 9.367, 9.828], [0.708, 1.616, 14.728], [1.635, 0.042, 10.119], [10.175, 1.511, 9.364], [6.878, 5.473, 9.507], [0.904, 7.593, 17.105], [1.259, 4.335, 5.998], [4.125, 8.691, 8.542], [1.516, 5.676, 9.897], [7.865, 5.227, 7.214], [2.407, 1.551, 6.274], [9.056, 7.236, 12.165], [9.075, 5.818, 12.891], [0.943, 5.465, 8.421], [9.067, 4.085, 7.293], [7.722, 9.159, 9.194], [4.158, 3.221, 16.791], [0.387, 9.993, 7.824], [9.296, 8.746, 11.764], [0.867, 2.749, 13.598], [1.448, 0.438, 5.578], [9.094, 1.512, 11.94], [2.202, 1.265, 15.285], [7.754, 7.709, 8.512], [0.402, 3.184, 11.093], [8.077, 10.421, 8.279], [7.38, 4.447, 10.688], [1.577, 3.015, 12.182], [0.643, 8.482, 5.641], [5.111, 9.277, 6.202], [0.287, 9.986, 6.2], [4.492, 8.036, 7.085], [2.027, 2.975, 5.54], [0.948, 0.635, 8.825], [1.867, 4.512, 7.501], [2.729, 1.904, 11.89], [8.127, 9.591, 23.227], [5.823, 1.174, 18.803], [4.246, 9.584, 24.713], [8.051, 5.801, 14.151], [9.521, 0.714, 20.595], [2.82, 7.754, 19.49], [4.708, 9.202, 15.462], [1.805, 5.958, 19.722], [5.66, 9.673, 20.64], [4.491, 7.942, 20.57], [0.292, 0.83, 24.324], [1.805, 9.626, 19.44], [7.012, 0.842, 22.943], [8.242, 5.994, 20.977], [3.978, 6.199, 16.802], [5.543, 0.837, 24.337], [7.21, 5.88, 19.052], [2.884, 6.075, 23.232], [1.474, 6.103, 17.66], [1.437, 9.577, 24.751], [7.058, 9.895, 17.064], [4.246, 6.079, 24.714], [3.209, 5.947, 21.164], [1.438, 6.074, 24.751], [3.165, 0.775, 19.048], [6.691, 6.091, 24.765], [1.441, 2.576, 24.75], [0.239, 6.283, 20.842], [4.296, 4.335, 22.749], [0.294, 7.828, 24.328], [4.292, 0.832, 22.752], [0.293, 4.327, 24.327], [2.018, 2.513, 19.238], [10.337, 0.44, 14.046], [4.249, 2.587, 24.706], [5.607, 6.169, 20.314], [6.536, 10.082, 15.263], [9.548, 7.92, 20.505], [8.474, 0.51, 19.009], [4.572, 0.931, 20.628], [10.244, 2.171, 15.918], [9.581, 4.403, 20.699], [9.539, 0.842, 22.74], [5.581, 2.621, 20.971], [9.543, 7.836, 22.744], [4.296, 7.827, 22.755], [9.496, 9.591, 24.698], [5.543, 4.337, 24.339], [8.129, 6.091, 23.232], [0.349, 8.062, 18.743], [7.014, 7.839, 22.947], [6.692, 2.588, 24.759], [6.689, 9.588, 24.756], [7.973, 7.817, 19.144], [4.628, 4.293, 20.607], [5.172, 8.379, 18.553], [1.765, 0.827, 22.936], [9.498, 6.085, 24.706], [8.769, 2.591, 21.06], [8.127, 2.592, 23.228], [2.882, 9.578, 23.234], [8.321, 9.543, 21.108], [7.033, 9.672, 19.005], [0.343, 9.503, 20.802], [9.541, 4.339, 22.743], [1.77, 7.826, 22.942], [7.014, 4.344, 22.948], [1.766, 4.327, 22.937], [0.647, 1.103, 19.424], [9.5, 2.587, 24.7], [5.545, 7.834, 24.341], [2.882, 2.579, 23.229], [1.861, 6.943, 12.311], [1.213, 3.489, 17.582], [7.496, 8.281, 15.022], [4.484, 3.473, 13.812], [9.888, 7.622, 16.453], [3.119, 9.653, 21.073], [4.39, 4.824, 12.496], [2.107, 8.824, 17.273], [3.077, 2.585, 21.013], [8.304, 6.835, 15.736], [7.158, 6.242, 17.058], [3.931, 6.117, 13.713], [5.963, 4.097, 18.749], [8.89, 4.596, 18.779], [1.833, 6.082, 13.978], [0.906, 3.965, 20.152], [2.898, 4.683, 16.902], [1.586, 7.242, 15.387], [4.035, 8.193, 16.939], [3.213, 4.416, 19.022], [7.796, 2.804, 17.116], [7.718, 0.961, 14.316], [9.679, 3.527, 17.095], [6.033, 2.527, 17.583], [2.206, 4.554, 15.215], [5.555, 1.389, 15.964], [4.018, 1.892, 14.832]]}, "run_times": ["melt and quench of 2 cells with the learned potential PET-MAD, 64 runs (171 atoms): 3,361 to 6,929 s each on 4 vCPUs (AMD EPYC, Intel Xeon).", "r²SCAN relaxation, 128 runs (171 atoms): 155 to 892 s each on 16 vCPUs (AMD EPYC, Intel Xeon).", "HSE06 single point, 4 runs (171 atoms): 633 to 824 s each on 16 vCPUs (AMD EPYC, Intel Xeon)."]}